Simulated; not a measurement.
{"formula": "Mg2TiPt3", "space_group": "P4/mmm", "property": "orbital make-up of the electronic states", "method": {"name": "r²SCAN, with Löwdin's projections of the states", "program": "our DFT code", "known_error": "In our tests on 61 crystals, our DFT code and VASP agreed within 0.05 eV on a centre and 1 point on a share nine times in ten, but another choice of orbitals often changes a share by 10 to 60% of itself, and typically moves a centre by 0.1 eV, or by 0.3 for an early metal's d and 0.7 for a metal's p."}, "notes": ["Our DFT code projects the states on free atoms' orbitals, made orthogonal by Löwdin's method, and our own script averages over energy, so counts and shares are approximate.", "A shell's centre is the mean energy of the middle 80% of its filled states, over all its element's atoms, and its marks are the means around their 10% and 90% points. Its count includes its share of the bonds, so a formally empty shell has one too.", "Energies are from the Fermi level, and states are counted down to −12 eV, or −17 for Ti 3d. A shell may have gaps between its marks, so its centre is a mean and needn't be a level. Weight in a distant band can pull a mark far out, and the centre too.", "Densities of states are of both spins, and are converged to about 5%, except beside narrow peaks and in dips. Those at the Fermi level are averaged over about 0.1 eV, so beside a steep edge they take in its tail.", "The rest of the states lies in shells that aren't named, such as most elements' outer s, or in no orbital, as between the atoms. Most metals' empty p shells aren't projected on, so their neighbours' counts and shares take in part of that weight.", "These states are calculated without spin–orbit coupling, which would split Pt 5d.", "The remaining notes are on the crystal's structure and ground state.", "r²SCAN can give a metal moments that are too large, or that the real one lacks, and can choose the wrong order."], "caution": "The crystal's structure or ground state is in some doubt; see the notes after the results.", "structure": {"cell": {"a": 2.931, "c": 10.815}, "sites": [["Mg", "2g", 0, 0, 0.3374], ["Ti", "1a", 0, 0, 0], ["Pt", "1d", 0.5, 0.5, 0.5], ["Pt", "2h", 0.5, 0.5, 0.1644]], "relaxed_in": "r²SCAN", "starting_structure": "a calculated one from the Alexandria database"}, "values": {"filled_shells": {"Ti 3d": {"electrons_per_atom": 2.8, "centre_eV": -2.47, "lower_mark_eV": -5.4, "upper_mark_eV": -0.3}, "Pt 5d": {"electrons_per_atom": 9.2, "centre_eV": -3.74, "lower_mark_eV": -5.4, "upper_mark_eV": -2.1}}, "states_at_the_fermi_level_per_eV_per_atom": 0.38, "mean_states_per_eV_per_atom_in_ranges_from_the_fermi_level": {"−1.5 to 0 eV": 0.41, "−0.3 to 0 eV": 0.38, "0 to 0.3 eV": 0.42, "0 to 1.5 eV": 0.56}, "shares_at_the_fermi_level_percent": {"Ti 3d": 45, "Pt 5d": 26, "the rest": 29}, "states_at_the_fermi_level_per_eV_per_atom_of_its_element": {"Ti 3d": 1.01, "Pt 5d": 0.2}}, "ground_state": {"method": "r²SCAN", "program": "our DFT code", "energy_above_hull_meV_per_atom": 9, "magnetic_order": "ferromagnetic", "kind_of_order_is_decided_in_this_method": false}, "notes_on_the_results": {"notes": ["Within 1.5 eV of the Fermi level the density of states, per eV and atom and averaged over about 0.1 eV, is highest (0.64) at +0.85 eV. Within 1.5 eV of the Fermi level it is lowest (0.34) at −1.20 eV.", "The remaining notes are on the crystal's structure and ground state.", "The magnetic order is undecided, since the lowest states are too close to rank with confidence."]}, "run_times": {"this_property": ["Our DFT code, r²SCAN single point with density of states (6 atoms, 576 k-points, 2,904-point k-mesh for the density of states, spin-polarised): 23 s on 16 vCPUs (AMD EPYC)."]}}